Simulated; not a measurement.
{"formula": "Cs2CoRhS4", "space_group": "Fddd", "property": "effective masses", "method": {"name": "r²SCAN+rVV10 without spin–orbit coupling or phonons, as the bare bands' conductivity masses, averaged over each edge's carriers at 300 K", "program": "The DFT code and BoltzTraP2 26.3.1"}, "notes": ["A carrier's mass is the harmonic mean over directions.", "The distance to the next band is the least at one k-point, among the states within 0.1 eV of the edge.", "The masses are averaged over magnetic domains.", "The moments are held in their order, which a real crystal may have lost at 300 K. Another order, even of nearly the same energy, can halve or double a heavy mass.", "The remaining notes are on the crystal's structure and ground state.", "r²SCAN's large moments can open a gap in a chalcogenide or pnictide of Fe, Co or Ni that is really a metal, as FeSe is, though a real gap may also be over twice as wide.", "r²SCAN+rVV10 can choose the wrong magnetic order, or give one to a crystal that really has none."], "caution": "Some of these results are doubtful; see the notes after them.", "values": {"electron_mass_mₑ": 6.3, "electron_masses_by_direction_mₑ": {"along a": 4.6, "along c": 7.6, "along b": 7.8}, "electron_density_of_states_mass_mₑ": 8.6, "effective_density_of_conduction_states_at_300_K_per_cm3": 6.4e+20, "distance_to_the_next_conduction_band_of_its_spin_eV": 0.0, "hole_mass_mₑ": 1.2, "hole_masses_by_direction_mₑ": {"along a": 0.4, "along c": 16, "along b": 41}, "hole_density_of_states_mass_mₑ": 3.5, "effective_density_of_valence_states_at_300_K_per_cm3": 1.7e+20, "distance_to_the_next_valence_band_of_its_spin_eV": 0.0}, "structure": {"origin_choice": 2, "cell": {"a": 5.513, "b": 13.747, "c": 23.647}, "sites": [["Cs", "16g", 0.125, 0.125, 0.4462], ["Co", "8a", 0.125, 0.125, 0.125], ["Rh", "8b", 0.125, 0.125, 0.625], ["S", "32h", 0.1168, 0.2851, 0.3227]], "relaxed_in": "r²SCAN+rVV10", "starting_structure": "a calculated one from the Alexandria database"}, "ground_state": {"method": "r²SCAN+rVV10", "program": "dft", "energy_above_hull_meV_per_atom": 95, "magnetic_order": "antiferromagnetic"}, "notes_on_the_results": {"notes": ["The gap of these bands, 0.30 eV, is well under HSE06's, 0.91, but HSE06 can overstate the gaps of such compounds, so either may be the nearer.", "The real crystal may be a metal, without these band edges.", "The magnetic cell is twice as large as the crystal's primitive cell. That folds the bands, so the next band can be the same one, brought from another wavevector."], "on_the_method": {"known_error": "We have no test on magnets or on bands as narrow as its electrons', whose masses depend strongly on the functional, and whose real carriers often hop as small polarons."}}, "run_times": {"this_property": ["r²SCAN+rVV10 single point with band energies, 9 runs (32 atoms, 40 k-points, spin-polarised): from 47 s (bands at 1 k-point) to 8.2 min (bands at 160 k-points) on 16 vCPUs, summing to 33 min.", "BoltzTraP2, band interpolation and Boltzmann transport (32 atoms, 38 bands, 530 irreducible k-points): 27 s on 4 vCPUs (AMD EPYC).", "Together these used 8.7 vCPU-hours."]}}